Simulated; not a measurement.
{"formula": "Ti4Nb2Ga3C3", "space_group": "C2/c", "property": "orbital make-up of the electronic states", "method": {"name": "r²SCAN, with Löwdin's projections of the states", "program": "our DFT code", "known_error": "In our tests on 61 crystals, our DFT code and VASP agreed within 0.05 eV on a centre and 1 point on a share nine times in ten, but another choice of orbitals often changes a share by 10 to 60% of itself, and typically moves a centre by 0.1 eV, or by 0.3 for an early metal's d and 0.7 for a metal's p."}, "notes": ["Our DFT code projects the states on free atoms' orbitals, made orthogonal by Löwdin's method, and our own script averages over energy, so counts and shares are approximate.", "A shell's centre is the mean energy of the middle 80% of its filled states, over all its element's atoms, and its marks are the means around their 10% and 90% points. Its count includes its share of the bonds, so a formally empty shell has one too.", "Energies are from the Fermi level, and states are counted down to −17 eV. A shell may have gaps between its marks, so its centre is a mean and needn't be a level. Weight in a distant band can pull a mark far out, and the centre too.", "Densities of states are of both spins, and are converged to about 5%, except beside narrow peaks and in dips. Those at the Fermi level are averaged over about 0.1 eV, so beside a steep edge they take in its tail.", "The rest of the states lies in shells that aren't named, such as most elements' outer s, or in no orbital, as between the atoms. Most metals' empty p shells aren't projected on, so their neighbours' counts and shares take in part of that weight."], "structure": {"cell": {"a": 9.279, "b": 5.359, "c": 13.71, "beta": 103.05}, "sites": [["Ti", "8f", 0.1121, 0.0823, 0.0864], ["Ti", "8f", 0.2207, 0.084, 0.4136], ["Nb", "8f", 0.0539, 0.4161, 0.91], ["Ga", "4e", 0, 0.9317, 0.25], ["Ga", "8f", 0.174, 0.4092, 0.2498], ["C", "4c", 0.25, 0.25, 0], ["C", "8f", 0.0841, 0.2477, 0.5]], "relaxed_in": "r²SCAN", "starting_structure": "a calculated one from the Open Quantum Materials Database"}, "values": {"filled_shells": {"Ti 3d": {"electrons_per_atom": 2.8, "centre_eV": -2.42, "lower_mark_eV": -6.6, "upper_mark_eV": -0.5}, "Nb 4d": {"electrons_per_atom": 4.1, "centre_eV": -3.07, "lower_mark_eV": null, "upper_mark_eV": -0.7}, "Ga 4s": {"electrons_per_atom": 1.2, "centre_eV": -6.09, "lower_mark_eV": -8.7, "upper_mark_eV": -2.8}, "Ga 4p": {"electrons_per_atom": 2.2, "centre_eV": -2.67, "lower_mark_eV": null, "upper_mark_eV": -1.0}, "C 2p": {"electrons_per_atom": 3.3, "centre_eV": -3.92, "lower_mark_eV": -5.3, "upper_mark_eV": -2.6}}, "states_at_the_fermi_level_per_eV_per_atom": 0.38, "mean_states_per_eV_per_atom_in_ranges_from_the_fermi_level": {"−1.5 to 0 eV": 0.5, "−0.3 to 0 eV": 0.36, "0 to 0.3 eV": 0.34, "0 to 1.5 eV": 0.49}, "shares_at_the_fermi_level_percent": {"Ti 3d": 59, "Nb 4d": 26, "Ga 4p": 8, "C 2p": 2, "Ga 4s": 1, "the rest": 4}, "states_at_the_fermi_level_per_eV_per_atom_of_its_element": {"Ti 3d": 0.68, "Nb 4d": 0.6, "Ga 4s": 0.014, "Ga 4p": 0.12, "C 2p": 0.025}}, "ground_state": {"method": "r²SCAN", "program": "our DFT code", "energy_above_hull_meV_per_atom": 2, "magnetic_order": "none"}, "notes_on_the_results": {"notes": ["Part of Nb 4d lies far down, among the s bands, which pull its lower mark down to −7.7 eV, so that isn't given as a value.", "Part of Ga 4p lies far down, among the s bands, which pull its lower mark down to −7.1 eV, so that isn't given as a value.", "Within 1.5 eV of the Fermi level the density of states, per eV and atom and averaged over about 0.1 eV, is highest (0.90) at the upper end of that range. Within 1.5 eV of the Fermi level it is lowest (0.29) at −0.55 eV."]}, "run_times": {"this_property": ["Our DFT code, r²SCAN single point with density of states (24 atoms, 8×8×8 k-mesh, 15×15×15 k-mesh for the density of states): 7.3 min on 16 vCPUs (Intel Xeon)."]}}